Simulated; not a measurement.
{"series": "Wet etching of Si(SiH₃)₂(OH)–SiH₃, with 6 further water molecules", "what_changes": "the etchant", "about": "These values are gathered from the members' own records, and the series may have further members that aren't given here. A pair of members is compared in the methods that have both. The methods disagree on it if two put it in opposite orders, each by more than any stated margin, and it's otherwise too close to tell if one is within that margin. Signs are counted likewise. A percentage is null where the mean size is within the margin. Agreement between methods doesn't show that they're right.", "quantities": [{"quantity": "the free-energy barrier at 25 °C, in kJ/mol, as the largest rise from the separate reactants, their complex or an intermediate", "methods_and_checks": ["Each cluster is a free molecule, whose name gives the bond that breaks after a dash, or as atoms 1 and 2 of its SMILES, and one step's rate isn't a film's etch rate. The functionals' values are def2-TZVPD single points by PySCF 2.15.1, in SMD water unless another continuum is named, on B3LYP-D4's structures, which a learned potential proposed, and with B3LYP-D4's vibrations. Any CCSD(T) is Psi4 1.11's DLPNO, with MP2's correction to the basis limit and ωB97M-V's solvation. The separate reactants are the cluster alone, and the etchant with its waters, each at 1 mol/L but for water, which is pure. Every method's barrier is along the path whose top is the lowest found by ωB97M-V, though it may start from a minimum beside that path, and every method's highest free energy is on that same path, which needn't be the lowest by the other methods. These calculations missed their check against measurements. ωB97M-V's barriers are 13 kJ/mol (17%) off on average for molecules in water, and order 49 of 53 clearly different pairs rightly, but its differences are about as far off as the measured ones are large. Against films' etch rates it's 27 kJ/mol (30%) off for Si, Ge and their compounds, and 44 (54%) too low for metals' oxides. It orders only 24 of 35 clear pairs of films rightly, and wrongly makes nitride faster than silica in dilute HF, and Ge slower than Si in H₂O₂.", {"for": ["OH⁻"], "about": "Water's own path also runs in such a bath, so a barrier above water's doesn't mean that this etchant slows the step."}, {"for": ["H₂O₂, as an oxidant", "HO₂⁻, as an oxidant"], "about": "In our oxidations by peroxides, ωB97M-V is on average 14 kJ/mol (about 12% of the barrier) above CCSD(T) at 100 highest saddles whose O–O is over 1.7 Å, by up to 49, but on average level with it at 292 shorter ones. So a barrier with a long O–O is probably too high, and its choice between two mechanisms with unlike O–O lengths is unreliable."}, {"for": ["H₂O₂, as an oxidant", "HO₂⁻, as an oxidant"], "about": "The products' complex is the lowest oxidised form that was found, which may lie further steps beyond the last saddle."}], "members": [{"member": "water", "note": "Associative.", "ωB97M-V": 95.4, "PBE0-D3(BJ)": 87.7, "r²SCAN-D4": 84.4, "LC-ωPBE-D3(BJ)": 104.3, "ωB97M-V in C-PCM": 102.9}, {"member": "OH⁻", "note": "Associative.", "ωB97M-V": 45.5, "PBE0-D3(BJ)": 56.4, "r²SCAN-D4": 58.0, "LC-ωPBE-D3(BJ)": 56.6, "ωB97M-V in C-PCM": 45.8}, {"member": "HF", "note": "Associative.", "ωB97M-V": 93.4, "PBE0-D3(BJ)": 98.8, "r²SCAN-D4": 93.6, "LC-ωPBE-D3(BJ)": 114.9, "ωB97M-V in C-PCM": 106.3}, {"member": "F⁻", "note": "Associative. Its record lists a doubt.", "ωB97M-V": 78.7, "PBE0-D3(BJ)": 83.3, "r²SCAN-D4": 80.9, "LC-ωPBE-D3(BJ)": 103.4, "ωB97M-V in C-PCM": 65.4}, {"member": "HF₂⁻", "note": "Associative.", "ωB97M-V": 84.8, "PBE0-D3(BJ)": 87.8, "r²SCAN-D4": 87.1, "LC-ωPBE-D3(BJ)": 101.4, "ωB97M-V in C-PCM": 81.5}, {"member": "H₂O₂, as an oxidant", "note": "Oxidation in several steps.", "ωB97M-V": 87.7, "PBE0-D3(BJ)": 82.6, "r²SCAN-D4": 68.4, "LC-ωPBE-D3(BJ)": 105.5, "ωB97M-V in C-PCM": 94.7}, {"member": "HO₂⁻, as an oxidant", "note": "Oxidation in several steps.", "ωB97M-V": 34.8, "PBE0-D3(BJ)": 45.2, "r²SCAN-D4": 39.0, "LC-ωPBE-D3(BJ)": 49.5, "ωB97M-V in C-PCM": 33.5}], "agreement": {"margin": 4.0, "all methods": {"on_each_member's_sign": {"agree": 7, "disagree": 0}, "on_each_pair's_order": {"agree": 14, "disagree": 2, "too_close_to_tell": 5}}, "PBE0-D3(BJ) against ωB97M-V": {"on_each_member's_sign": {"agree": 7, "disagree": 0}, "on_each_pair's_order": {"agree": 17, "disagree": 0, "too_close_to_tell": 4}, "mean_difference": 3.07, "mean_absolute_difference_as_percent_of_the_mean_size": 9.1, "mean_absolute_difference_in_changes_between_members_as_percent_of_their_mean_size": 31.1}, "r²SCAN-D4 against ωB97M-V": {"on_each_member's_sign": {"agree": 7, "disagree": 0}, "on_each_pair's_order": {"agree": 16, "disagree": 1, "too_close_to_tell": 4}, "mean_difference": -1.27, "mean_absolute_difference_as_percent_of_the_mean_size": 9.9, "mean_absolute_difference_in_changes_between_members_as_percent_of_their_mean_size": 44.6}, "LC-ωPBE-D3(BJ) against ωB97M-V": {"on_each_member's_sign": {"agree": 7, "disagree": 0}, "on_each_pair's_order": {"agree": 14, "disagree": 0, "too_close_to_tell": 7}, "mean_difference": 16.5, "mean_absolute_difference_as_percent_of_the_mean_size": 22.2, "mean_absolute_difference_in_changes_between_members_as_percent_of_their_mean_size": 24.9}, "ωB97M-V in C-PCM against ωB97M-V": {"on_each_member's_sign": {"agree": 7, "disagree": 0}, "on_each_pair's_order": {"agree": 19, "disagree": 0, "too_close_to_tell": 2}, "mean_difference": 1.4, "mean_absolute_difference_as_percent_of_the_mean_size": 8.8, "mean_absolute_difference_in_changes_between_members_as_percent_of_their_mean_size": 37.9}}}, {"quantity": "the path's highest free energy above the separate reactants at 25 °C, in kJ/mol", "methods_and_checks": ["Each cluster is a free molecule, whose name gives the bond that breaks after a dash, or as atoms 1 and 2 of its SMILES, and one step's rate isn't a film's etch rate. The functionals' values are def2-TZVPD single points by PySCF 2.15.1, in SMD water unless another continuum is named, on B3LYP-D4's structures, which a learned potential proposed, and with B3LYP-D4's vibrations. Any CCSD(T) is Psi4 1.11's DLPNO, with MP2's correction to the basis limit and ωB97M-V's solvation. The separate reactants are the cluster alone, and the etchant with its waters, each at 1 mol/L but for water, which is pure. Every method's barrier is along the path whose top is the lowest found by ωB97M-V, though it may start from a minimum beside that path, and every method's highest free energy is on that same path, which needn't be the lowest by the other methods. These calculations missed their check against measurements. ωB97M-V's barriers are 13 kJ/mol (17%) off on average for molecules in water, and order 49 of 53 clearly different pairs rightly, but its differences are about as far off as the measured ones are large. Against films' etch rates it's 27 kJ/mol (30%) off for Si, Ge and their compounds, and 44 (54%) too low for metals' oxides. It orders only 24 of 35 clear pairs of films rightly, and wrongly makes nitride faster than silica in dilute HF, and Ge slower than Si in H₂O₂.", {"for": ["OH⁻"], "about": "Water's own path also runs in such a bath, so a barrier above water's doesn't mean that this etchant slows the step."}, {"for": ["H₂O₂, as an oxidant", "HO₂⁻, as an oxidant"], "about": "In our oxidations by peroxides, ωB97M-V is on average 14 kJ/mol (about 12% of the barrier) above CCSD(T) at 100 highest saddles whose O–O is over 1.7 Å, by up to 49, but on average level with it at 292 shorter ones. So a barrier with a long O–O is probably too high, and its choice between two mechanisms with unlike O–O lengths is unreliable."}, {"for": ["H₂O₂, as an oxidant", "HO₂⁻, as an oxidant"], "about": "The products' complex is the lowest oxidised form that was found, which may lie further steps beyond the last saddle."}], "members": [{"member": "water", "ωB97M-V": 95.4, "PBE0-D3(BJ)": 87.7, "r²SCAN-D4": 84.4, "LC-ωPBE-D3(BJ)": 104.3, "ωB97M-V in C-PCM": 102.9}, {"member": "OH⁻", "ωB97M-V": 33.0, "PBE0-D3(BJ)": 38.4, "r²SCAN-D4": 37.4, "LC-ωPBE-D3(BJ)": 49.0, "ωB97M-V in C-PCM": 29.4}, {"member": "HF", "ωB97M-V": 93.4, "PBE0-D3(BJ)": 98.8, "r²SCAN-D4": 93.6, "LC-ωPBE-D3(BJ)": 114.9, "ωB97M-V in C-PCM": 106.3}, {"member": "F⁻", "ωB97M-V": 78.7, "PBE0-D3(BJ)": 83.3, "r²SCAN-D4": 80.9, "LC-ωPBE-D3(BJ)": 103.4, "ωB97M-V in C-PCM": 65.4}, {"member": "HF₂⁻", "ωB97M-V": 84.8, "PBE0-D3(BJ)": 87.8, "r²SCAN-D4": 87.1, "LC-ωPBE-D3(BJ)": 101.4, "ωB97M-V in C-PCM": 81.5}, {"member": "H₂O₂, as an oxidant", "ωB97M-V": 87.7, "PBE0-D3(BJ)": 82.6, "r²SCAN-D4": 68.4, "LC-ωPBE-D3(BJ)": 105.5, "ωB97M-V in C-PCM": 94.7}, {"member": "HO₂⁻, as an oxidant", "ωB97M-V": 34.8, "PBE0-D3(BJ)": 37.0, "r²SCAN-D4": 31.4, "LC-ωPBE-D3(BJ)": 49.5, "ωB97M-V in C-PCM": 20.6}], "agreement": {"margin": 4.0, "all methods": {"on_each_member's_sign": {"agree": 7, "disagree": 0}, "on_each_pair's_order": {"agree": 13, "disagree": 2, "too_close_to_tell": 6}}, "PBE0-D3(BJ) against ωB97M-V": {"on_each_member's_sign": {"agree": 7, "disagree": 0}, "on_each_pair's_order": {"agree": 16, "disagree": 0, "too_close_to_tell": 5}, "mean_difference": 1.11, "mean_absolute_difference_as_percent_of_the_mean_size": 6.6, "mean_absolute_difference_in_changes_between_members_as_percent_of_their_mean_size": 20.0}, "r²SCAN-D4 against ωB97M-V": {"on_each_member's_sign": {"agree": 7, "disagree": 0}, "on_each_pair's_order": {"agree": 15, "disagree": 1, "too_close_to_tell": 5}, "mean_difference": -3.51, "mean_absolute_difference_as_percent_of_the_mean_size": 8.4, "mean_absolute_difference_in_changes_between_members_as_percent_of_their_mean_size": 33.0}, "LC-ωPBE-D3(BJ) against ωB97M-V": {"on_each_member's_sign": {"agree": 7, "disagree": 0}, "on_each_pair's_order": {"agree": 13, "disagree": 0, "too_close_to_tell": 8}, "mean_difference": 17.2, "mean_absolute_difference_as_percent_of_the_mean_size": 23.7, "mean_absolute_difference_in_changes_between_members_as_percent_of_their_mean_size": 20.0}, "ωB97M-V in C-PCM against ωB97M-V": {"on_each_member's_sign": {"agree": 7, "disagree": 0}, "on_each_pair's_order": {"agree": 18, "disagree": 0, "too_close_to_tell": 3}, "mean_difference": -1.0, "mean_absolute_difference_as_percent_of_the_mean_size": 12.2, "mean_absolute_difference_in_changes_between_members_as_percent_of_their_mean_size": 42.6}}}, {"quantity": "the free energy of the whole reaction with the neutral reagent, between separate molecules with no explicit water at 25 °C, in kJ/mol", "methods_and_checks": ["Each cluster is a free molecule, whose name gives the bond that breaks after a dash, or as atoms 1 and 2 of its SMILES, and one step's rate isn't a film's etch rate. The functionals' values are def2-TZVPD single points by PySCF 2.15.1, in SMD water unless another continuum is named, on B3LYP-D4's structures, which a learned potential proposed, and with B3LYP-D4's vibrations. Any CCSD(T) is Psi4 1.11's DLPNO, with MP2's correction to the basis limit and ωB97M-V's solvation. The separate reactants are the cluster alone, and the etchant with its waters, each at 1 mol/L but for water, which is pure.", "Against eight measured equilibria, ωB97M-V's net reactions are 28 kJ/mol (109%) too favourable for the four in which HF replaces a borate's OH, and 6 (47%) off on average for the rest.", {"for": ["HF"], "about": "Against the NBS tables (Wagman et al., J. Phys. Chem. Ref. Data 11, Suppl. 2, 1982), ωB97M-V in SMD hydrates a lone HF 14 kJ/mol (43%) too weakly, and a water 4 kJ/mol (16%) too strongly, which by itself makes the side with HF too high."}], "members": [{"member": "water", "ωB97M-V": -99.7, "PBE0-D3(BJ)": -76.8, "r²SCAN-D4": -91.1, "LC-ωPBE-D3(BJ)": -84.8, "CCSD(T)": -93.1, "ωB97M-V in C-PCM": -104.0}, {"member": "HF", "ωB97M-V": -133.3, "PBE0-D3(BJ)": -108.3, "r²SCAN-D4": -126.1, "LC-ωPBE-D3(BJ)": -116.9, "CCSD(T)": -126.3, "ωB97M-V in C-PCM": -134.7}, {"member": "H₂O₂, as an oxidant", "ωB97M-V": -517.2, "PBE0-D3(BJ)": -489.3, "r²SCAN-D4": -503.6, "LC-ωPBE-D3(BJ)": -505.8, "CCSD(T)": -525.8, "ωB97M-V in C-PCM": -519.5}], "agreement": {"margin": 4.0, "all methods": {"on_each_member's_sign": {"agree": 3, "disagree": 0}, "on_each_pair's_order": {"agree": 3, "disagree": 0}}, "PBE0-D3(BJ) against ωB97M-V": {"on_each_member's_sign": {"agree": 3, "disagree": 0}, "on_each_pair's_order": {"agree": 3, "disagree": 0}, "mean_difference": 25.3, "mean_absolute_difference_as_percent_of_the_mean_size": 10.1, "mean_absolute_difference_in_changes_between_members_as_percent_of_their_mean_size": 1.2}, "r²SCAN-D4 against ωB97M-V": {"on_each_member's_sign": {"agree": 3, "disagree": 0}, "on_each_pair's_order": {"agree": 3, "disagree": 0}, "mean_difference": 9.8, "mean_absolute_difference_as_percent_of_the_mean_size": 3.9, "mean_absolute_difference_in_changes_between_members_as_percent_of_their_mean_size": 1.5}, "LC-ωPBE-D3(BJ) against ωB97M-V": {"on_each_member's_sign": {"agree": 3, "disagree": 0}, "on_each_pair's_order": {"agree": 3, "disagree": 0}, "mean_difference": 14.2, "mean_absolute_difference_as_percent_of_the_mean_size": 5.7, "mean_absolute_difference_in_changes_between_members_as_percent_of_their_mean_size": 1.2}, "CCSD(T) against ωB97M-V": {"on_each_member's_sign": {"agree": 3, "disagree": 0}, "on_each_pair's_order": {"agree": 3, "disagree": 0}, "mean_difference": 1.67, "mean_absolute_difference_as_percent_of_the_mean_size": 3.0, "mean_absolute_difference_in_changes_between_members_as_percent_of_their_mean_size": 3.7}, "ωB97M-V in C-PCM against ωB97M-V": {"on_each_member's_sign": {"agree": 3, "disagree": 0}, "on_each_pair's_order": {"agree": 3, "disagree": 0}, "mean_difference": -2.67, "mean_absolute_difference_as_percent_of_the_mean_size": 1.1, "mean_absolute_difference_in_changes_between_members_as_percent_of_their_mean_size": 0.7}}}]}